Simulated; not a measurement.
{"formula": "ZrNbO4", "space_group": "I4_1md", "property": "electronic permittivity and Born charges", "method": {"name": "HSE06 perturbation theory, with the ions held, on the structure from r²SCAN", "program": "dft", "known_error": "In our tests of HSE06 on 15 magnetic insulators, beside four in which it gave no value or didn't finish, the electronic permittivity was typically 6% from the measured one, and no crystal's mean error was much over 10%, except in two compounds of Eu, whose values were 20 and 51% too high, but no tested crystal had a moment on a 4d or 5d metal."}, "notes": ["HSE06, or a U, can also open a gap in a crystal that is really a metal, and an insulator's response then doesn't apply to it.", "The remaining notes are on the crystal's structure and ground state.", "Without a U, r²SCAN can turn an insulating oxide or halide with moments into a metal.", "r²SCAN can give a metal moments that are too large, or that the real one lacks, and can choose the wrong order."], "caution": "Some of these results are doubtful; see the notes after them.", "structure": {"cell": {"a": 6.839, "c": 6.364}, "sites": [["Zr", "4a", 0, 0, 0], ["Nb", "4a", 0, 0, 0.4985], ["O", "8b", 0, 0.2996, 0.5155], ["O", "8b", 0, 0.305, 0.0009]], "relaxed_in": "r²SCAN", "starting_structure": "a calculated one from the Alexandria database"}, "values": {"electronic_permittivity": null, "refractive_index": null, "principal_refractive_indices": null, "birefringence": null, "reflectance_below_the_gap": null, "electronic_polarisability_Å3_per_formula_unit": null, "electronic_permittivity_tensor": null, "born_charges_e": null}, "ground_state": {"method": "r²SCAN", "program": "dft", "energy_above_hull_meV_per_atom": 95, "magnetic_order": "ferromagnetic"}, "notes_on_the_results": {"notes": ["No permittivity is given. In HSE06 this magnet came out with no gap, or almost none. Its states weren't searched in that functional, so that needn't be the lowest.", "The crystal has no gap in r²SCAN, and a separate run found one of 0.84 eV in HSE06.", "The remaining notes are on the crystal's structure and ground state.", "Another structure of this formula, one from the Materials Project in space group C2/c, lies 15 meV per atom below the crystal."]}, "run_times": {"this_property": ["HSE06 single point (12 atoms, 4×4×4 k-mesh, spin-polarised): 79 s on 16 vCPUs (AMD EPYC)."]}}